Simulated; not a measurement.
{"formula": "RbPt2O3", "space_group": "R-3m", "property": "band gap", "method": {"name": "HSE06, without phonons or spin–orbit coupling, but for the values that name the coupling", "program": "dft", "known_error": "We have no test on such crystals, and in our tests on nine compounds of Pd, Pt or Ir without moments, none an oxide, fluoride or chloride, HSE06 missed the measured gap by 0.3 eV on average, either way."}, "notes": ["The change that spin–orbit coupling makes to the gap is from HSE06 made self-consistent with it.", "Coordinates of k are in the reciprocal axes of the conventional cell."], "values": {"band_gap_eV": 2.16, "gap_type": "indirect", "valence_top_at": "Γ", "conduction_bottom_at": "zone-boundary point k = (0, 0.5, 1)", "least_direct_gap_eV": 2.5, "least_direct_gap_at": "zone-boundary point k = (0, 0.5, 1)", "band_gap_with_spin_orbit_eV": 1.84, "least_direct_gap_with_spin_orbit_eV": 2.44}, "structure": {"cell": {"a": 6.267, "c": 18.471}, "sites": [["Rb", "6c", 0, 0, 0.1776], ["Pt", "3a", 0, 0, 0], ["Pt", "9e", 0.5, 0, 0], ["O", "18h", 0.1661, 0.8339, 0.615]], "relaxed_in": "r²SCAN", "starting_structure": "a calculated one from the Alexandria database"}, "ground_state": {"method": "r²SCAN", "program": "dft", "energy_above_hull_meV_per_atom": 30, "band_gap_eV": 1.13, "band_gap_with_spin_orbit_eV": 0.84, "magnetic_order": "none"}, "run_times": {"this_property": ["HSE06 single point with band energies, 2 runs (12 atoms): 8 s (25 k-points, bands at 1 k-point) and 52 s (108 k-points, bands at 3 k-points) on 16 vCPUs (Intel Xeon).", "HSE06+SOC single point with band energies (12 atoms, 25 k-points, bands at 1 k-point): 87 s on 16 vCPUs (Intel Xeon).", "Together these used 39 vCPU-minutes."]}}